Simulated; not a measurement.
{"formula": "FeIrB", "space_group": "Fdd2", "property": "magnetic ground state among collinear orders", "method": {"name": "r²SCAN", "program": "dft", "known_error": "On metals of V to Ni other than oxides and halides in our tests, it told rightly whether a magnet has a net moment or is an antiferromagnet in 82 of 96, made strong magnets' net moments 14% too large on average, and gave moments to 13 of 22 that have no magnetic order. Its competing phases and elements may have used any of our builds. Put on one zero, their energies agreed within 0.13 meV per atom in nine of ten, but about one magnetic run in fifty ended in another state."}, "notes": ["The moments are spins alone, and a site's is that within a sphere whose radius is about 0.4 of its atom's shortest bond.", "The values with spin–orbit coupling rest on a further run, with no atom moved and the spins started along c. All the others leave it out.", "Moments that are too large can reverse the polarisation's sign, as they do in iron.", "r²SCAN puts the magnetic metals Cr, Fe and Co too low in energy beside many of their compounds, so one that has been made can seem unstable, most of all where that element is among its competing phases.", "In our tests r²SCAN made most magnetic metals' net moments too large, a few by over half. A weak moment can be several times too large, and even a large one may not be real."], "caution": "Some of these results are doubtful; see the notes after them.", "values": {"magnetic_order": "ferromagnetic", "kind_of_order_is_decided_in_this_method": true, "net_moment_μB_per_formula_unit": 2.9, "magnetisation_T": 0.97, "site_moments_μB": {"Fe": 2.9, "Ir": 0.1, "B": -0.07}, "spin_polarisation_at_fermi_level_percent": -54, "with_spin_orbit": {"sizes_of_spin_moments_μB": {"Fe": 2.89}, "net_spin_moment_μB_per_formula_unit": 2.89}, "without_it_on_the_same_k_points": {"sizes_of_spin_moments_μB": {"Fe": 2.89}, "net_spin_moment_μB_per_formula_unit": 2.88}, "list_of_orders": [{"order": "parallel spins", "energy_meV_per_magnetic_atom": 0}, {"order": "spins opposed in none of the Fe–Fe pairs at 2.70 Å and half at 2.74 Å", "energy_meV_per_magnetic_atom": 92}, {"order": "spins opposed in half of the Fe–Fe pairs at 2.70 Å and none at 2.74 Å", "energy_meV_per_magnetic_atom": 184}, {"order": "spins opposed in none of the Fe–Fe pairs at 2.70 Å and all at 2.74 Å", "energy_meV_per_magnetic_atom": 186}, {"order": "spins opposed in all of the Fe–Fe pairs at 2.70 Å and none at 2.74 Å", "energy_meV_per_magnetic_atom": 202}]}, "structure": {"cell": {"a": 8.587, "b": 9.991, "c": 6.527}, "sites": [["Fe", "16b", 0.0797, 0.1185, 0], ["Ir", "16b", 0.0205, 0.1365, 0.4099], ["B", "16b", 0.0578, 0.2227, 0.6959]], "relaxed_in": "r²SCAN", "starting_structure": "a calculated one from the Alexandria database"}, "ground_state": {"method": "r²SCAN", "program": "dft", "energy_above_hull_meV_per_atom": 51}, "notes_on_the_results": {"notes": ["By their coarse meshes of k-points, the list's energies can be several meV off.", "The polarisation is averaged over about 0.1 eV, and is negative since it favours the minority spin.", "This is the lowest state found from 11 collinear starts. The list's distances and energies, per Fe, are from rougher runs with fewer k-points, on the structure relaxed from parallel spins. With the two compared states relaxed and with the full k-points, the best other state lies 66 meV per Fe higher. The list leaves out further states, from +187 up.", "The best other state, which lay at +92 meV per Fe in the rougher runs, has relaxed into a structure that differs from the ground state's by shifts of up to 0.14 Å. A start with parallel spins that is relaxed from there reaches no clearly lower form."]}}